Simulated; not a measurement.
{"formula": "Sr2BiMnS5", "space_group": "Cmc2_1", "property": "lattice thermal conductivity", "of": {"temperature_K": 300}, "method": {"name": "the phonons' Boltzmann equation with three-phonon, four-phonon and isotope scattering but none by spins, and wave-like tunnelling between branches, on forces from r²SCAN", "program": "The DFT code, phono3py 4.13 and FourPhonon 1.3, with our own scripts for the force constants", "known_error": "In our test of r²SCAN near 300 K on 7 crystals with such strongly damped phonons, it was typically a factor of 1.4 from the measured value, and mostly too low. None of those was a metal or a magnet, or held hydrogen."}, "notes": ["The crystal is taken as perfectly ordered, and any mixing of its elements on one kind of site, as in a solid solution, would usually lower the conductivity, and greatly if their masses differ widely.", "The conductivity is a mean over directions, for the perfect lattice as it is at 0 K, whether or not that survives to this temperature.", "The force constants were fitted to the forces in 40 randomly displaced supercells, without the long-range forces of Born charges, for which the crystal's gap in r²SCAN is too narrow.", "The strongest bonds set the cubic forces' share, which says little of a loosely held atom.", "The carriers' medians are weighted by the heat that each mode carries, and that of the free path needn't be the product of the other two. These medians follow whichever modes still carry the heat, so more scattering can raise them.", "The carriers' speed along a direction is only its part that way, and the figures that name no direction are of the mean.", "Branches are counted from the lowest at each wavevector.", "The phonons' mesh has 390 wavevectors, and a listed mode's share of the heat is that of all its equivalent wavevectors together. The modes nearest Γ also stand for the longer waves that the mesh misses, so their shares, and those of the lowest frequencies, depend on the mesh.", "Tunnelling between branches is in the conductivity, and is left out of the shares of the heat and of the medians.", "An element's sites are numbered in the order in which the structure lists them.", "The heat capacity and the diffusivity too are the vibrations' alone.", "Wavevectors q are in the reciprocal axes of the conventional cell. After ≡ comes the shortest equivalent one.", "The vibrations are calculated without spin–orbit coupling, which can shift them with such heavy atoms.", "The remaining notes are on the crystal's structure and ground state.", "Without spin–orbit coupling, the gap in r²SCAN of a compound of Pb, Bi or Po can be far wider than the real one, as it is in PbTe and Bi₂Te₃.", "r²SCAN can choose the wrong magnetic order, or give one to a crystal that really has none."], "caution": "Some of these results are doubtful; see the notes after them.", "structure": {"cell": {"a": 4.078, "b": 17.623, "c": 12.316}, "sites": [["Sr", "4a", 0, 0.1162, 0], ["Sr", "4a", 0, 0.1253, 0.3491], ["Bi", "4a", 0, 0.1978, 0.6526], ["Mn", "4a", 0, 0.4538, 0.2583], ["S", "4a", 0, 0.0152, 0.6784], ["S", "4a", 0, 0.2942, 1.0001], ["S", "4a", 0, 0.3278, 0.3187], ["S", "4a", 0, 0.3436, 0.6739], ["S", "4a", 0, 0.4948, 0.9222]], "relaxed_in": "r²SCAN", "starting_structure": "a calculated one from the Alexandria database"}, "values": {"conductivity_W_per_m_K": 0.87, "conductivity_by_axis_W_per_m_K": {"a": 1.5, "b": 0.51, "c": 0.62}, "isotopically_pure_conductivity_W_per_m_K": 0.87, "conductivity_in_100_nm_grains_W_per_m_K": 0.77, "conductivity_by_axis_within_one_100_nm_grain_W_per_m_K": {"a": 1.3, "b": 0.45, "c": 0.53}, "frequency_below_which_heat_is_carried_in_100_nm_grains_cm-1": {"50%": 41, "90%": 124}, "percent_of_heat_by_the_lowest_three_branches_in_100_nm_grains": 56, "lattice_thermal_diffusivity_mm2_per_s": 0.55, "isochoric_heat_capacity_MJ_per_m3_K": 1.59, "heat_carriers": {"median_free_path_nm": 10, "median_speed_km_per_s": 1.9, "median_lifetime_ps": 5.1, "percent_of_heat_capacity_that_carries_half_the_heat": 0.92}, "heat_carriers_along_the_best_direction": {"median_speed_km_per_s": 1.5, "median_lifetime_ps": 3.8, "percent_of_heat_capacity_that_carries_half_the_heat": 1.1}, "heat_carriers_along_the_worst_direction": {"median_speed_km_per_s": 1.5, "median_lifetime_ps": 7.7, "percent_of_heat_capacity_that_carries_half_the_heat": 0.14}, "frequency_below_which_heat_is_carried_cm-1": {"50%": 34, "90%": 113}, "percent_of_heat_by_frequency_cm-1": {"0 to 20": 20, "20 to 40": 36, "40 to 60": 18, "60 to 80": 7, "80 to 100": 6, "100 to 120": 4, "120 to 140": 2, "140 to 160": 1, "160 to 180": 1, "over 180": 5}, "percent_of_heat_by_branch": {"1": 19, "2": 24, "3": 20, "4": 4, "5": 5, "6": 2, "7 to 54": 26}, "modes_that_carry_the_most_heat": [{"branch": 3, "at": "q = (0, 0, 1/5)", "equivalent_wavevectors": 2, "frequency_cm-1": 20, "speed_km_per_s": 3.5, "lifetime_ps": 26, "percent_of_heat": 4.1}, {"branch": 2, "at": "q = (1/13, 0, 1/5)", "equivalent_wavevectors": 4, "frequency_cm-1": 18, "speed_km_per_s": 2.1, "lifetime_ps": 32, "percent_of_heat": 3.5}, {"branch": 3, "at": "q = (1/13, 0, 0)", "equivalent_wavevectors": 2, "frequency_cm-1": 28, "speed_km_per_s": 4.3, "lifetime_ps": 12, "percent_of_heat": 3.4}, {"branch": 1, "at": "q = (1/13, 0, 0)", "equivalent_wavevectors": 2, "frequency_cm-1": 14, "speed_km_per_s": 2.3, "lifetime_ps": 40, "percent_of_heat": 3.3}, {"branch": 2, "at": "q = (0, 1/3, 0)", "equivalent_wavevectors": 2, "frequency_cm-1": 15, "speed_km_per_s": 2.3, "lifetime_ps": 33, "percent_of_heat": 2.8}, {"branch": 2, "at": "q = (1/13, 1/3, 1/5)", "equivalent_wavevectors": 8, "frequency_cm-1": 23, "speed_km_per_s": 2.0, "lifetime_ps": 13, "percent_of_heat": 2.4}, {"branch": 3, "at": "q = (0, 1/3, 1/5)", "equivalent_wavevectors": 4, "frequency_cm-1": 30, "speed_km_per_s": 3.2, "lifetime_ps": 7.9, "percent_of_heat": 2.0}, {"branch": 1, "at": "q = (1/13, 0, 1/5)", "equivalent_wavevectors": 4, "frequency_cm-1": 17, "speed_km_per_s": 2.1, "lifetime_ps": 16, "percent_of_heat": 1.8}], "heat_capacity_weighted_anharmonic_linewidth_percent_of_frequency": 5.7, "cubic_forces_at_classical_thermal_displacements_percent_of_harmonic": 21, "four_phonon_percent_of_heat_carrying_phonons_scattering": 10, "tunnelling_percent_of_conductivity": 27}, "ground_state": {"method": "r²SCAN", "program": "dft", "energy_above_hull_meV_per_atom": 50, "magnetic_order": "antiferromagnetic"}, "notes_on_the_results": {"notes": ["The forces are those of the antiferromagnetic state that was calculated, at 0 K. Its spins then have less symmetry than the crystal, so the fit averages the force constants over their domains, and misses the harmonic forces by 3.0%. Heat that the spins carry is left out, and so is their scattering of phonons. That scattering would lower the lattice's part, above all where the spins are disordered. In our test at 300 K, MnF₂, MnO and MnTe, and NiO and Fe₂O₃ with a U, came out at 0.7 to 1.4 times their measured conductivities, but Cr₂O₃ at 3.4 times.", "The conductivity would be 9% higher without four-phonon scattering, and 3% lower in the relaxation-time approximation.", "Our own correction for the longest sound waves, which phono3py's mesh samples poorly, gives 10% of the conductivity.", "The grains' walls are taken to scatter every phonon. The conductivity in grains includes 0.24 W/(m K) of tunnelling, which was calculated again with the walls' scattering added to the modes' widths. The values by axis within one grain include tunnelling.", "Tunnelling isn't calculated again for the mean values without four-phonon scattering and with one isotope of each element, but is held at 0.24 W/(m K).", "By the fitted force constants, the lowest optical mode at Γ is 39 cm⁻¹, moving the atoms mostly along a, with 92% of its kinetic energy on Bi; and the lowest mode of the waves that double the cell, at q = (1, 0, 1/2) ≡ (0, 1, 1/2), is 12 cm⁻¹, with 34% of its kinetic energy on S (16% on S3), 29% on Sr (15% on Sr1 and 14% on Sr2), 24% on Bi and 13% on Mn. Under 40 cm⁻¹ the fit can be off by tens of cm⁻¹, and can hide a weak instability. A mode can be low because its atoms are heavy, so these shares needn't show which atom is held most loosely. But a separate calculation by frozen waves gave 8i cm⁻¹ for the lowest mode of the waves that double the cell. So at least one of the two calculations is off there, and the conductivity may be too.", "At 300 K its phonons are strongly damped. Heat then also shifts their frequencies, which is left out, and can change the value by a third or more.", "The fitted force constants give no imaginary phonon.", "Its harmonic spectrum, by frozen waves, leaves it unsettled whether any mode is imaginary. The lowest came out at 24i cm⁻¹ at q = (1/5, 1, 0).", "The remaining notes are on the crystal's structure and ground state.", "Against the structure on which the magnetic orders were first compared, the lowest one's relaxation shifts atoms by up to 0.09 Å.", "The ground state's band edges weren't searched for again with spin–orbit coupling, so its gap with that may be too wide."]}, "run_times": {"this_property": ["Drawing of randomly displaced supercells: 2 s on 4 vCPUs (AMD EPYC).", "r²SCAN single point, 44 runs (spin-polarised): from 75 s (108 atoms, 2×2×2 k-mesh) to 8.1 min (180 atoms, 12 k-points) on 16 vCPUs, summing to 2.8 h.", "phono3py and FourPhonon, phonon Boltzmann transport with three-phonon scattering and randomly sampled four-phonon processes, after a fit of force constants to given forces (18 atoms, 390 three-phonon q-points): 7.4 min on 16 vCPUs (AMD EPYC).", "Together these used 46 vCPU-hours."]}}